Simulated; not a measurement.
{"formula": "La6CS5", "space_group": "C2/m", "property": "optical response and colour of a metal", "method": {"name": "r²SCAN", "program": "dft", "known_error": "In our tests on 21 metals, its reflectance near 633 nm missed the measured one by 4 percentage points in the median, but by 19 to 28 in copper, TiN and AuAl₂, and in an earlier test by 38 in VN."}, "notes": ["The spectrum is that of independent particles, without local fields or spin–orbit coupling. The free electrons' damping isn't calculated, but taken as 0.1 eV. The transitions between bands are smeared by 0.1 eV, and their lifetimes, which would smooth peaks and dips, are left out.", "A reflectance is a flat surface's at normal incidence, and the colour is that of its mirror reflection in daylight. They and ε are means over polarisations. The film is free-standing and has that mean ε, and the sunlight is AM1.5G. The sphere is far smaller than the wavelength, and a value for a range is a mean over photon energy. The dip is the lowest clear local minimum from 390 to 750 nm, and its place is only rough.", "r²SCAN misplaces the f levels of La, so the transitions from or to them are unreliable.", "The lowest plasmon is taken as the first energy at which ε₁ rises through zero with an ε₂ under 2, or under 5 if that zero is sharp. The strongest peak of energy loss can lie far higher. Over 8 eV ε₁ often grazes zero, so the plasmon can be many eV wide, and another zero could have counted. Its energy hasn't been tested against measurement."], "values": {"unscreened_plasma_energy_of_free_electrons_eV": 3.96, "least_unscreened_plasma_energy_over_polarisations_eV": 3.79, "polarisation_of_plasmon_and_onset": "none, as they are those of the mean ε", "lowest_plasmon_eV": 11.83, "interband_onset_eV": null, "reflectance_percent": {"450 nm": 16, "550 nm": 14, "633 nm": 18, "650 nm": 19}, "permittivity_at_633_nm": {"ε1": 0.9, "ε2": 2.9}, "dip_in_reflectance": {"wavelength_nm": 530, "reflectance_percent": 13}, "interband_ε2": {"0.5 eV": 33, "0.75 eV": 7.9, "1 eV": 2.8, "1.25 eV": 1.5, "1.5 eV": 1.1, "2 eV": 2.8, "3 eV": 2.7, "5 eV": 4.4}, "colour_CIELAB": {"L*": 46, "a*": 7, "b*": -2, "C*": 7}, "sunlight_absorbed_by_an_opaque_piece_percent": 52, "daylight_through_a_10_nm_film_percent": 75, "width_of_hyperbolic_range_eV": 0.0, "absorption_of_a_small_sphere_in_water_um2_per_um3": {"400 to 700 nm": 18, "700 to 1350 nm": 28}, "mean_interband_ε2_from_800_to_2500_nm": 6.3}, "structure": {"cell": {"a": 7.158, "b": 12.385, "c": 7.167, "beta": 109.45}, "sites": [["La", "4i", 0.2326, 0, 0.7657], ["La", "8j", 0.2335, 0.1558, 0.2339], ["C", "2a", 0, 0, 0], ["S", "2d", 0, 0.5, 0.5], ["S", "4g", 0, 0.3335, 0], ["S", "4h", 0, 0.1712, 0.5]], "relaxed_in": "r²SCAN", "starting_structure": "a calculated one from the Alexandria database"}, "ground_state": {"method": "r²SCAN", "program": "dft", "energy_above_hull_meV_per_atom": 0, "magnetic_order": "none"}, "notes_on_the_results": {"notes": ["The free electrons' plasma energy is 3.96 eV (4.1 along a, 4.0 along b and 3.8 perpendicular to the ab plane). The mean ε₁ first rises through zero at 1.76 eV, but with an ε₂ of 2.3 that is too damped to count as a plasmon. With such a loss a zero counts only if its width is under a fifth of its energy, and this one's width is 0.60 eV. The lowest zero that is sharp, or has little loss, is the plasmon at 11.83 eV.", "Up to 8 eV, the mean ε₂ of the transitions between bands has local peaks of 3.0 at 2.8 eV, 3.7 at 3.6 eV and 9.0 at 6.2 eV. It is already over 1 at 0.3 eV, the lowest energy that is looked at, so no onset is given. A clear window, in which it stays under 1 just above the plasmon, is looked for only where the plasmon lies under 5 eV.", "Between 0.5 and 5 eV, a small sphere of it in water absorbs with its most prominent peak at 1.52 eV, where its cross-section for each volume is 109 μm² per μm³ and ε is −3.6 + 1.4i for the polarisation that absorbs most. The sphere's plasmon needs ε₁ near −3.5 and a small ε₂.", "From 7.16 eV to 7.66 eV, ε₁ is negative for one polarisation and positive for another, and that is the widest of several such stretches. But to count as hyperbolic it has to be larger in size than ε₂ in both, and no such range is 0.05 eV wide. Within that stretch it comes nearest at 7.34 eV, where ε is −0.30 + 6.8i at 35° from a and 0.29 + 6.6i along b."]}, "run_times": {"this_property": ["r²SCAN single point with independent-particle optics (12 atoms, 6×6×6 k-mesh, 155 empty bands, k·p interpolation between the k-points): 50 min on 16 vCPUs (AMD EPYC)."]}}